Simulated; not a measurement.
{"formula": "ZnHfN2", "space_group": "I4_1/amd", "property": "refractive index and optical absorption", "method": {"name": "r²SCAN by independent particles, moved to HSE06's gap, without excitons, local fields, phonons or spin–orbit coupling", "program": "dft", "known_error": "In our tests on 54 crystals with direct gaps over 1.2 eV, it missed the refractive index measured below the gap by 3% on average, while Abbe numbers were about a quarter too high, and absorption near the edge was often only half the measured."}, "notes": ["The onsets share the error of HSE06's gap. In our tests on 150 semiconductors to which it gave 1 to 4 eV, HSE06 missed the measured gap by 0.3 eV on average, and was up to about 1 eV too narrow in ionic ones.", "The remaining notes are on the crystal's structure and ground state.", "The gap in r²SCAN is typically 20 to 30% too narrow, by our tests."], "caution": "Some of these results are doubtful; see the notes after them.", "structure": {"origin_choice": 2, "cell": {"a": 4.351, "c": 9.585}, "sites": [["Zn", "4a", 0, 0.75, 0.125], ["Hf", "4b", 0, 0.25, 0.375], ["N", "8e", 0, 0.25, 0.1445]], "relaxed_in": "r²SCAN", "starting_structure": "a calculated one from the Alexandria database"}, "values": {"refractive_index_at_long_wavelengths": 2.77, "electronic_permittivity": 7.69, "refractive_index_at_589_nm": 2.93, "refractive_index_at_589_nm_by_polarisation": {"across c": 2.95, "along c": 2.9}, "birefringence_at_long_wavelengths": 0.05, "birefringence_at_589_nm": 0.048, "abbe_number": null, "onset_of_direct_absorption_at_1_per_μm_eV": 2.97, "onset_above_band_gap_eV": 0.84, "onset_of_direct_absorption_at_10_per_μm_eV": 3.88, "direct_absorption_at_589_nm_per_μm": 0, "efficiency_of_an_ideal_solar_cell_0.5_μm_thick_by_direct_absorption_percent": 3.4}, "ground_state": {"method": "r²SCAN", "program": "dft", "energy_above_hull_meV_per_atom": 64, "magnetic_order": "none"}, "notes_on_the_results": {"notes": ["Every transition is moved up by 0.68 eV, which makes the least direct gap 2.86 eV, as in HSE06. The band gap in HSE06 is 2.13 eV, and without phonons nothing is absorbed between the two.", "The transition across r²SCAN's least direct gap, at Γ, is weak: its Kane energy 2|p|²/m is 0.82 eV, as a mean over polarisations (1.2 across c and 0.00 along c). Several states lie at each end, and the Kane energy is summed over those at one end. The first transition at that point whose mean Kane energy is 1 eV or more lies 0.10 eV higher.", "Some polarisation reaches 1 per μm at 2.96 eV, and at 3.04 eV all of them do, a spread of 0.09 eV. By axis, it is first reached at 3.04 eV across c and 2.96 eV along c.", "Up to 10 eV, the mean ε₂, smoothed, has peaks of 11 at 4.7 eV, 14 at 5.5 eV and 9.2 at 8.6 eV.", "The mean index rises by 0.1401 from 656 to 486 nm, for an Abbe number of 13.8, which doesn't count, since with phonons the crystal would absorb some of that light across its indirect gap.", "Sunlight (AM1.5G) offers 11.8 mA/cm² above the band gap of 2.13 eV, of which a film 500 nm thick on a mirror, with no reflection at its front, absorbs 2.1 by direct transitions. With only the radiative loss of a perfect absorber with that gap, a film's efficiency would be 3.4%. With so indirect a gap a real film also absorbs with a phonon's help, as silicon does, and could be far more efficient.", "Spin–orbit coupling, which is left out, narrows the least direct gap by 0.10 eV, and may move the onsets by as much.", "The remaining notes are on the crystal's structure and ground state.", "The crystal lies 64 meV per atom above another structure of this formula, one from the Materials Project in space group P3m1."]}, "run_times": {"this_property": ["HSE06 single point with band energies (8 atoms, 6×6×6 k-mesh, bands at 1 k-point): 15 s on 16 vCPUs (AMD EPYC).", "r²SCAN single point with independent-particle optics, 2 runs (8 atoms, 200 k-points): 5 s (1 k-point for the optics, 22 empty bands) and 1.9 min (32 empty bands) on 4 vCPUs (AMD EPYC).", "Together these used 12 vCPU-minutes."]}}